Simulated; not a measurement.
{"material": "YSi on AlP(110)", "family": "semiconductors under one contact", "design": {"semiconductor": "AlP", "face": "(110)", "contact": "YSi"}, "name": "YSi on AlP(110)", "semiconductor": "AlP", "semiconductor_face": "(110)", "contact": "YSi", "contact_structure": "CrB type", "contact_space_group": "Cmcm", "spin": "none, so any magnetic order is left out", "terminating_element": null, "segregated_element": null, "method": "Periodic cells of alternating semiconductor and contact, each with two interfaces and its own orientation of the contact, which takes the strain. The learned potential PET-MAD chose each cell's endings and arrangement. Our DFT code then relaxed all but the semiconductor's middle in r²SCAN (PAW, 480 eV). A barrier joins r²SCAN's Fermi level to the bulk's HSE06 band edges through the electrostatic potential in that middle, with spin–orbit coupling in the valence edge. It and the interface energy are means of the cell's two interfaces. The interface energy is against the bulk semiconductor and the strained contact, whose strain energy is the learned potential's, at the chemical potentials given, which are in the middle of any range that is left free, and against the pure element for any added atoms. That with no reservoir has each cell at the potentials that favour it least, of those that the two crystals allow. A relaxation has settled once its forces are under 0.12 eV/Å and the next step promises under 0.03 eV, or once they are under 0.35 eV/Å and two steps have gained under 0.03 eV.", "check_against_measurements": {"summary": "The calculated electron barriers were compared with 84 published values, for cleanly laid metals and a few silicides on 16 semiconductors, and their difference between two semiconductors under one contact was 0.42 eV off (root mean square), or 0.38 eV without two partly finished cases. Diamond, SiC, GaN and ZnO were then set aside, as their barriers had been 0.6 to 1.2 eV off in separate checks of changing the contact, and on the other eleven it was 0.30 eV off, against 0.58 eV for predicting none, with barriers that were 0.16 eV too low on average, and nearly 0.4 eV on ZnS, ZnTe and CdTe. The difference between two contacts on one III–V crystal was worse than predicting none, and so was that between two nitrides or other such compounds on Si or Ge. On Ge, counting a later comparison, six of the seven contacts that were calculated under 0.35 eV measure 0.49 to 0.60. The ordered alloys, InAs, GaSb, AlSb, AlP, BP, BAs, BeTe, CdSe, the polar faces of CdS, compound contacts on any of these but Si and Ge, hole barriers, interface energies and the effect of changing the face are unchecked.", "properties": {"electron barrier": {"bar": "missed, with an error in a change of 0.42 eV, against a bar of 0.40 and 1.50 for predicting no change, once two partly finished cases are counted", "least_change_taken_as_resolved": "0.45 eV"}}, "failed": {"a barrier's change between two contacts on one III–V crystal": "an error in a change of 0.22 eV, against a bar of 0.40 and 0.17 for predicting no change", "a barrier's change between two nitrides or other such compounds on Si or Ge": "an error in a change of 0.36 eV, against a bar of 0.40 and 0.26 for predicting no change"}}, "notes": ["every interface is clean and at 0 K; the search lets the outer 3 to 4 Å of each crystal mix, which for a reactive metal can take up most or all of the contact, as that may be only 11 Å thick", "the search is short and can miss the lowest arrangement, and the barriers have no image lowering or band bending", "the k-mesh is shifted to leave out the zone's centre, so states at a band's very edge aren't sampled; a negative barrier means that the Fermi level lies in the band, and its size is rough", "VASP supplied the band edges' small steps from the k-mesh to the true extrema, and the spin–orbit shift"], "caution": "Some of these results are doubtful; see the notes after them.", "electron_barrier_eV": 0.63, "hole_barrier_eV": 1.63, "hse06_band_gap_eV": 2.26, "interface_energy_J_per_m2": -0.34, "interface_energy_with_no_reservoir_J_per_m2": 0.78, "values_are": "means over the cells", "cells_without_a_result": 0, "barrier_standard_error_eV": 0.41, "barrier_standard_error_is": "from the difference between a cell's two interfaces", "chemical_potentials_against_the_elements_eV": {"Al": -0.75, "P": -0.75, "Y": -0.92, "Si": -0.92}, "cells": [{"contact_face": "(110)", "contact_strains_percent": [0.8, -4.0], "area_angstrom2": 42.3, "formula": "Al23P26Si12Y16", "electron_barrier_eV": 0.63, "hole_barrier_eV": 1.63, "interface_energy_J_per_m2": -0.34, "rough_electron_barriers_at_the_semiconductors_upper_and_lower_faces_from_the_field_in_its_middle_eV": [0.22, 1.04], "k_mesh": [4, 4, 1], "largest_force_eV_per_angstrom": 0.099, "relaxation_settled": true, "thickest_mixed_layer_angstrom": 0.0, "contact_atoms": 28, "contact_atoms_over_3.6_angstrom_from_the_semiconductors": 20, "structure_from_the_learned_potential": {"lattice_angstrom": [[3.869, 5.472, 0.0], [-3.869, 5.472, 0.0], [1.913, 1.633, 37.93]], "species": ["Si", "Si", "Si", "Si", "Y", "Y", "Y", "Y", "P", "P", "P", "P", "Al", "Al", "Al", "Al", "P", "P", "Al", "P", "Al", "P", "Al", "P", "Al", "P", "Al", "P", "Al", "P", "Al", "P", "Al", "P", "Al", "P", "Al", "P", "Al", "P", "Al", "P", "Al", "P", "Al", "P", "P", "P", "Al", "Al", "Al", "Al", "P", "P", "Al", "P", "P", "Y", "Y", "Y", "Y", "Si", "Si", "Si", "Si", "Y", "Y", "Y", "Y", "Si", "Si", "Si", "Si", "Y", "Y", "Y", "Y"], "cartesian_positions_angstrom": [[0.006, 3.041, -15.221], [0.006, 8.513, -15.221], [1.941, 7.136, -14.5], [-1.928, 7.136, -14.5], [1.941, 4.459, -13.535], [-1.928, 4.459, -13.535], [0.004, 1.764, -12.081], [0.004, 7.236, -12.081], [0.005, 4.466, -11.659], [0.005, 9.938, -11.659], [-1.926, 6.915, -9.788], [1.943, 6.915, -9.788], [0.008, 10.947, -9.542], [0.008, 5.475, -9.542], [-1.929, 8.195, -7.798], [1.94, 8.196, -7.798], [0.005, 4.082, -7.682], [0.005, 9.554, -7.682], [-3.866, 5.488, -5.78], [-1.931, 6.852, -5.825], [0.003, 5.488, -5.78], [1.938, 6.852, -5.825], [1.935, 2.736, -3.869], [0.0, 9.576, -3.869], [1.935, 8.208, -3.869], [0.0, 4.104, -3.869], [-3.869, 5.472, -1.935], [-1.935, 6.84, -1.935], [0.0, 5.472, -1.935], [1.935, 6.84, -1.935], [1.935, 2.736, 0.0], [0.0, 9.576, 0.0], [-1.935, 2.736, 0.0], [0.0, 4.104, 0.0], [-3.869, 5.472, 1.935], [-1.935, 6.84, 1.935], [0.0, 5.472, 1.935], [1.935, 6.84, 1.935], [-1.935, 8.208, 3.869], [0.0, 9.576, 3.869], [-1.935, 2.736, 3.869], [0.0, 4.104, 3.869], [-3.877, 5.482, 5.771], [-1.938, 6.834, 5.816], [0.001, 5.483, 5.771], [1.932, 6.855, 5.852], [0.004, 9.553, 7.684], [-0.017, 4.082, 7.683], [-1.941, 8.198, 7.751], [1.928, 8.182, 7.837], [0.132, 5.436, 9.568], [-0.144, 10.908, 9.568], [-1.943, 6.802, 9.744], [1.928, 6.952, 9.878], [1.916, 3.474, 10.739], [-0.043, 4.301, 11.661], [0.009, 9.771, 11.661], [-0.011, 7.028, 12.37], [-0.027, 1.555, 12.371], [-1.951, 4.324, 13.683], [1.918, 4.325, 13.714], [1.917, 7.131, 14.64], [-1.951, 7.123, 14.652], [-0.008, 0.26, 15.336], [-0.025, 5.732, 15.337], [-0.018, 3.036, 16.467], [-0.015, 8.509, 16.467], [1.918, 5.849, 17.561], [-1.951, 5.849, 17.573], [1.918, 3.178, 18.727], [-1.951, 3.177, 18.727], [-0.015, 7.219, 19.318], [-0.017, 1.747, 19.318], [-0.016, 4.549, 20.477], [-0.016, 10.021, 20.477], [1.918, 7.367, 21.565], [-1.951, 7.367, 21.565]]}, "structure_relaxed_in_r2scan": {"lattice_angstrom": [[3.869, 5.472, 0.0], [-3.869, 5.472, 0.0], [1.919, 1.666, 37.89]], "species": ["Si", "Si", "Si", "Si", "Y", "Y", "Y", "Y", "P", "P", "P", "P", "Al", "Al", "Al", "Al", "P", "P", "Al", "P", "Al", "P", "Al", "P", "Al", "P", "Al", "P", "Al", "P", "Al", "P", "Al", "P", "Al", "P", "Al", "P", "Al", "P", "Al", "P", "Al", "P", "Al", "P", "P", "P", "Al", "Al", "Al", "Al", "P", "P", "Al", "P", "P", "Y", "Y", "Y", "Y", "Si", "Si", "Si", "Si", "Y", "Y", "Y", "Y", "Si", "Si", "Si", "Si", "Y", "Y", "Y", "Y"], "cartesian_positions_angstrom": [[0.004, 3.042, -15.196], [0.004, 8.514, -15.197], [1.939, 7.139, -14.522], [-1.929, 7.139, -14.522], [1.938, 4.473, -13.556], [-1.93, 4.473, -13.556], [0.004, 1.794, -12.096], [0.005, 7.266, -12.094], [0.004, 4.48, -11.658], [0.004, 9.952, -11.66], [-1.932, 6.905, -9.782], [1.938, 6.905, -9.782], [0.003, 10.944, -9.548], [0.003, 5.473, -9.547], [-1.932, 8.196, -7.807], [1.937, 8.196, -7.807], [0.002, 4.081, -7.682], [0.002, 9.553, -7.683], [-3.868, 5.487, -5.79], [-1.933, 6.854, -5.822], [0.001, 5.487, -5.79], [1.936, 6.854, -5.822], [1.935, 2.736, -3.869], [0.0, 9.576, -3.869], [1.935, 8.208, -3.869], [0.0, 4.104, -3.869], [-3.869, 5.472, -1.935], [-1.935, 6.84, -1.935], [0.0, 5.472, -1.935], [1.935, 6.84, -1.935], [1.935, 2.736, 0.0], [0.0, 9.576, 0.0], [-1.935, 2.736, 0.0], [0.0, 4.104, 0.0], [-3.869, 5.472, 1.935], [-1.935, 6.84, 1.935], [0.0, 5.472, 1.935], [1.935, 6.84, 1.935], [-1.935, 8.208, 3.869], [0.0, 9.576, 3.869], [-1.935, 2.736, 3.869], [0.0, 4.104, 3.869], [-3.874, 5.479, 5.785], [-1.937, 6.842, 5.809], [0.001, 5.48, 5.784], [1.933, 6.853, 5.849], [0.011, 9.562, 7.706], [-0.019, 4.091, 7.706], [-1.939, 8.214, 7.741], [1.931, 8.176, 7.85], [0.094, 5.46, 9.594], [-0.109, 10.929, 9.595], [-1.942, 6.84, 9.719], [1.928, 6.926, 9.886], [1.926, 3.407, 10.854], [-0.061, 4.286, 11.627], [0.044, 9.757, 11.629], [-0.016, 7.011, 12.359], [-0.003, 1.539, 12.359], [-1.945, 4.304, 13.692], [1.924, 4.331, 13.699], [1.924, 7.124, 14.67], [-1.946, 7.115, 14.634], [-0.008, 0.261, 15.3], [-0.014, 5.733, 15.3], [-0.008, 3.029, 16.45], [-0.014, 8.501, 16.449], [1.923, 5.869, 17.562], [-1.946, 5.862, 17.559], [1.923, 3.193, 18.704], [-1.946, 3.192, 18.708], [-0.014, 7.229, 19.298], [-0.01, 1.757, 19.298], [-0.011, 4.555, 20.451], [-0.013, 10.027, 20.451], [1.923, 7.391, 21.542], [-1.946, 7.392, 21.542]]}}], "notes_on_the_results": {"notes": ["in cell 1 the two interfaces together are rich in the semiconductor's anions, as the search could choose among a face's endings and add atoms; a real contact with fewer to draw on could have another barrier", "a negative interface energy may mean that the two crystals gain by reacting, or may come from where a free chemical potential was put in its range. The barrier is that of the arrangements found, and another search could give a different one", "the search could add or remove atoms at the chemical potentials given, as if from a reservoir, and the interface energy includes what that gained; had the two crystals been their only source, with pure elements left over, the same cells would give 0.78 J/m², or less if those elements reacted in turn"]}, "run_times": ["structure search with the learned potential PET-MAD, 7 runs (77 to 161 atoms): 507 to 749 s each on 16 vCPUs (AMD EPYC).", "r²SCAN relaxation in our DFT code (77 atoms): 29 s on 16 vCPUs (AMD EPYC).", "r²SCAN single point in our DFT code (77 atoms): 147 s on 16 vCPUs (Intel Xeon)."]}